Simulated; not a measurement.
{"material": "A free film of polar orthorhombic (Pca2₁) ZrO2 with (111) faces, 6 layers of cations thick, at its crystal's own lattice, with 1 × (OH⁻ added on the polarisation's positive face and H⁺ added on its negative one) in the cell, doped with 1 × (1 Si for Zr) in the cell", "series": ["A free film of ZrO2, 6 layers of cations thick, with 4 in each, at its crystal's own lattice, doped with 1 × (1 Si for Zr) in the cell. What changes is the phase and its face.", "A free film of a compound in the phase polar orthorhombic (Pca2₁) with (111) faces, 6 layers of cations thick, at its crystal's own lattice, with 1 × (OH⁻ added on the polarisation's positive face and H⁺ added on its negative one) in the cell, doped with 1 × (1 Si for the host's cation) in the cell. What changes is the compound.", "A free film of polar orthorhombic (Pca2₁) ZrO2 with (111) faces, 6 layers of cations thick, at its crystal's own lattice, with 1 × (OH⁻ added on the polarisation's positive face and H⁺ added on its negative one) in the cell, doped with 1 × (a dopant's neutral group) in the cell. What changes is the dopant."], "method": "Plane-wave PAW DFT in VASP 6.6.1, with static nuclei and a 600 eV cutoff, on a neutral periodic film of Zr23SiO49H2 with 14 Å of vacuum and a dipole correction. It was cut from the crystal's r²SCAN+rVV10 structure (indexed on a cell of 5.273, 5.062 and 5.085 Å at 90.0°, 90.0° and 90.0°), with a face of 7.175 × 7.310 Å at 60.8°. Energies are on a 1×2 k-mesh that is shifted off Γ. Levels are on a 2×2 one with Γ, which can miss a band's edge, and so are HSE06's energies, as differences from r²SCAN+rVV10's. One-shot HSE06 is HSE06's energy and levels on r²SCAN+rVV10's orbitals, without self-consistency. There is no vibrational energy, substrate or electrode. The cell has 24 cation sites, 4 in each layer, so the dopants aren't dilute. At each depth the learned potential PET-MAD, with an electrostatic term of ours, searched their sites and surroundings, from the undoped film's r²SCAN+rVV10 structure. The dopants stay in the named layers of cations, or for an anion beside them, and anything that only balances their charge may lie about a layer further. The middle is only 2 layers under a face's, so it isn't the bulk. It is both central layers, which dopants may share, so the sign of the vacuum's step there can depend on which the search took. The faces' water and hydroxyls start as in the undoped film. Their protons may move, and their O may be replaced or taken, but they weren't otherwise searched again. A vacancy is the undoped film's site that ends empty, so one at an adsorbed water's or hydroxyl's place means that this has filled the vacancy in the lattice. r²SCAN+rVV10 relaxed the lowest few, with every atom free and steps from PET-MAD, and the other functionals' values are single points on the lowest that keeps the phase, or failing that the lowest. For the solution energy the undoped film takes up 1 cation of α-cristobalite and gives off 1 cation of monoclinic ZrO2. By our own mark, a doped film keeps its phase if the bonds of the half of its cations that lie furthest from the dopants are, as vectors, within 0.16 Å of the undoped film's on average.", "known_errors": ["r²SCAN+rVV10's segregation energies, against 4 estimated from annealed surfaces (Y in ZrO2 and Al2O3, Ca in MgO and Mg in Al2O3): 143% off on average (our mark is 50%), and 3 are too large in size; 4 of 4 have the right sign. This missed our marks. Their trends across dopants, and the solution energies, are unchecked.", "The crystals' ionisation energies in HSE06, one-shot or self-consistent, against 9 from photoemission on oxides and GaN: 7% off on average (our mark is 10%), and 3 are too large in size; the changes between them are 71% off (mark 50%), and 24 of 27 go the right way. This missed our marks.", "A search with twice the effort, from another seed, found a lower form, by over 0.05 eV a cell, in 3 of 35 of the dopants' depths that keep their phase. The largest gain was 1.05 eV a cell, or 70% of their mean solution energy.", "With hydrogen on the faces, the levels depend on which of several nearly tied arrangements is lowest. In 33 of our first 94 watered films with several forms, those within 0.1 eV of each other differed by over 0.5 eV in the vacuum's step, and by up to 1.9 eV, or 30% of an ionisation energy.", "In PBEsol, Quantum ESPRESSO's energies for each area differ from VASP's by 1.1% on average, in 82 of our bare films.", "On average over the 319 of our bare ZrO2 films that had both, one-shot HSE06 differs from self-consistent HSE06 by 0.2% in the energy for each area, +0.05 eV (+0.6%) in the ionisation energy and +0.12 eV (+2.4%) in the gap.", "A dopant's own empty level may be further off. One-shot gaps are wider than self-consistent ones by 10% in TiO2, 32% in CeO2, and within 5% of them in our other compounds that had both.", "A doped film often has several nearly tied forms, and which is lowest can change the vacuum's step by 1 eV, or as much as its whole size."], "doubts": ["Some of these results are doubtful; see the notes after them."], "thickness_at_the_crystal's_density_nm": 1.78, "the_polarisation's_positive_face": "bottom", "segregation_energy_eV_per_Si": {"about": "The film's energy with the dopants there, over that with them in its middle.", "in the top layer": {"r²SCAN+rVV10": -1.385, "r²SCAN": -1.352, "PBEsol": -1.411, "LDA": -1.465, "one-shot HSE06": -1.413, "methods_agree_on_the_sign": "yes"}, "in the bottom layer": {"r²SCAN+rVV10": -1.451, "r²SCAN": -1.35, "PBEsol": -1.42, "LDA": -1.562, "one-shot HSE06": -1.455, "methods_agree_on_the_sign": "yes"}}, "about_the_edges": "Against the vacuum beside each face. The film's own edges are its last filled and first empty levels, wherever in the film they lie.", "the_undoped_film's_own_edges_eV": {"r²SCAN+rVV10": {"top": {"ionisation_energy": 6.09, "electron_affinity": 2.02}, "bottom": {"ionisation_energy": 6.53, "electron_affinity": 2.46}, "gap": 4.08}, "one-shot HSE06": {"top": {"ionisation_energy": 6.86, "electron_affinity": 1.54}, "bottom": {"ionisation_energy": 7.3, "electron_affinity": 1.99}, "gap": 5.31}}, "about_the_sites": "Coordinations are Hoppe's effective ones, with their weighted bond lengths, and charges are Bader's.", "with_the_dopants": {"in the top layer": {"search": "PET-MAD relaxed 376 starts, of which 0 left the phase, and r²SCAN+rVV10 relaxed 2. Of PET-MAD's starts, 4 came from the forms that like dopants or hosts take. The others ended +0.07 eV from this one.", "r²SCAN+rVV10_change_in_the_bonds_far_from_them_A": 0.01, "that_change_in_each_layer_from_the_top_A": [0.5, 0.08, 0.03, 0.01, 0.0, 0.01], "solution_energy_eV_per_Si": {"r²SCAN+rVV10": 0.722, "r²SCAN": 0.787, "PBEsol": 0.574, "LDA": 0.472, "one-shot HSE06": 0.815, "methods_agree_on_the_sign": "yes"}, "change_from_the_undoped_film_in_the_top's_vacuum_over_the_bottom's_eV": {"r²SCAN+rVV10": 0.79, "r²SCAN": 0.8, "PBEsol": 0.77, "LDA": 0.78}, "the_film's_own_edges_eV": {"r²SCAN+rVV10": {"top": {"ionisation_energy": 6.87, "electron_affinity": 3.07}, "bottom": {"ionisation_energy": 6.52, "electron_affinity": 2.72}, "gap": 3.8}, "one-shot HSE06": {"top": {"ionisation_energy": 7.63, "electron_affinity": 2.61}, "bottom": {"ionisation_energy": 7.29, "electron_affinity": 2.27}, "gap": 5.02}}, "r²SCAN+rVV10_sites": [{"what": "Si", "depth_under_the_top_layer_A": 0.01, "coordination": 4.0, "bond_A": 1.641, "bader_charge_e": 3.2}]}, "in the middle": {"search": "PET-MAD relaxed 198 starts, of which 0 left the phase, and r²SCAN+rVV10 relaxed 3. Of PET-MAD's starts, 1 came from the forms that like dopants or hosts take. The others ended +0.01 and +0.09 eV from this one.", "r²SCAN+rVV10_change_in_the_bonds_far_from_them_A": 0.05, "that_change_in_each_layer_from_the_top_A": [0.1, 0.25, 0.41, 0.12, 0.04, 0.02], "solution_energy_eV_per_Si": {"r²SCAN+rVV10": 2.106, "r²SCAN": 2.139, "PBEsol": 1.985, "LDA": 1.937, "one-shot HSE06": 2.228, "methods_agree_on_the_sign": "yes"}, "change_from_the_undoped_film_in_the_top's_vacuum_over_the_bottom's_eV": {"r²SCAN+rVV10": -0.33, "r²SCAN": -0.34, "PBEsol": -0.31, "LDA": -0.31}, "the_film's_own_edges_eV": {"r²SCAN+rVV10": {"top": {"ionisation_energy": 5.78, "electron_affinity": 1.87}, "bottom": {"ionisation_energy": 6.54, "electron_affinity": 2.64}, "gap": 3.91}, "one-shot HSE06": {"top": {"ionisation_energy": 6.54, "electron_affinity": 1.4}, "bottom": {"ionisation_energy": 7.31, "electron_affinity": 2.16}, "gap": 5.14}}, "r²SCAN+rVV10_sites": [{"what": "Si", "depth_under_the_top_layer_A": 5.98, "coordination": 4.0, "bond_A": 1.66, "bader_charge_e": 3.19}]}, "in the bottom layer": {"search": "PET-MAD relaxed 441 starts, of which 0 left the phase, and r²SCAN+rVV10 relaxed 3. Of PET-MAD's starts, 4 came from the forms that like dopants or hosts take. The others ended +0.09 and +0.15 eV from this one.", "r²SCAN+rVV10_change_in_the_bonds_far_from_them_A": 0.01, "that_change_in_each_layer_from_the_top_A": [0.0, 0.01, 0.02, 0.06, 0.2, 0.74], "solution_energy_eV_per_Si": {"r²SCAN+rVV10": 0.655, "r²SCAN": 0.788, "PBEsol": 0.564, "LDA": 0.374, "one-shot HSE06": 0.773, "methods_agree_on_the_sign": "yes"}, "change_from_the_undoped_film_in_the_top's_vacuum_over_the_bottom's_eV": {"r²SCAN+rVV10": -0.29, "r²SCAN": -0.28, "PBEsol": -0.3, "LDA": -0.3}, "the_film's_own_edges_eV": {"r²SCAN+rVV10": {"top": {"ionisation_energy": 6.31, "electron_affinity": 2.18}, "bottom": {"ionisation_energy": 7.04, "electron_affinity": 2.9}, "gap": 4.14}, "one-shot HSE06": {"top": {"ionisation_energy": 7.06, "electron_affinity": 1.72}, "bottom": {"ionisation_energy": 7.79, "electron_affinity": 2.45}, "gap": 5.34}}, "r²SCAN+rVV10_sites": [{"what": "Si", "depth_under_the_top_layer_A": 14.11, "coordination": 4.0, "bond_A": 1.64, "bader_charge_e": 3.2}]}}, "r²SCAN+rVV10_structure_with_the_dopants_in_the_bottom_layer": {"cell_A": [[7.175, 0.0, 0.0], [3.572, 6.378, 0.0], [0.0, 0.0, 32.2]], "fractional_positions": {"H": "0.6355 0.6122 0.7822; 0.4552 0.5955 0.2178", "O": "0.5887 0.5664 0.7584; 0.0793 0.2709 0.7463; 0.6497 0.1688 0.7391; 0.1335 0.6439 0.7385; 0.4857 0.9446 0.7251; 0.0107 0.9924 0.6999; 0.4733 0.4938 0.6897; 0.8513 0.5770 0.6885; 0.2746 0.2591 0.6641; 0.7406 0.9548 0.6540; 0.3287 0.8531 0.6505; 0.8152 0.3006 0.6472; 0.1442 0.6454 0.6309; 0.6713 0.6693 0.6080; 0.1361 0.1714 0.5984; 0.5187 0.2587 0.5958; 0.9260 0.9426 0.5713; 0.3914 0.6508 0.5633; 0.9901 0.5359 0.5590; 0.4759 0.9863 0.5545; 0.8030 0.3295 0.5396; 0.3335 0.3533 0.5161; 0.7954 0.8502 0.5050; 0.1701 0.9495 0.5039; 0.5784 0.6224 0.4804; 0.0481 0.3400 0.4717; 0.6548 0.2165 0.4669; 0.1363 0.6718 0.4626; 0.4646 0.0148 0.4476; 0.9943 0.0438 0.4228; 0.8113 0.6396 0.4127; 0.4557 0.5329 0.4126; 0.2311 0.3085 0.3902; 0.7016 0.0415 0.3793; 0.3172 0.9003 0.3780; 0.7934 0.3568 0.3688; 0.0931 0.7126 0.3662; 0.6515 0.7396 0.3329; 0.1219 0.2162 0.3222; 0.4337 0.3461 0.3204; 0.2291 0.8116 0.3043; 0.8150 0.0726 0.2919; 0.9954 0.5726 0.2871; 0.6608 0.4737 0.2837; 0.4671 0.0248 0.2820; 0.4387 0.3360 0.2399; 0.0580 0.1483 0.2321; 0.8591 0.8078 0.2252; 0.4119 0.7408 0.2245", "Zr": "0.3205 0.3073 0.7233; 0.3267 0.7810 0.7162; 0.8146 0.3233 0.7158; 0.8138 0.8533 0.7143; 0.0058 0.9844 0.6294; 0.9899 0.4745 0.6283; 0.4859 0.5209 0.6244; 0.4724 0.0132 0.6204; 0.6659 0.6638 0.5379; 0.6558 0.1523 0.5343; 0.1421 0.2108 0.5323; 0.1327 0.6963 0.5293; 0.3270 0.3493 0.4468; 0.3166 0.8372 0.4440; 0.8096 0.8924 0.4393; 0.7930 0.3791 0.4362; 0.9913 0.0251 0.3528; 0.9717 0.5201 0.3526; 0.4499 0.0620 0.3489; 0.4546 0.5999 0.3486; 0.1925 0.2834 0.2630; 0.6735 0.7406 0.2627; 0.0789 0.8758 0.2493", "Si": "0.5969 0.2921 0.2793"}}, "notes_on_the_results": {"doubts": ["With the host's own atoms put back, the film with the dopants in the top layer relaxes in PET-MAD to 0.32 eV over the undoped film, so its values probably include a lasting rearrangement of the host or its protons."]}, "run_times": ["a crystal's r²SCAN+rVV10 relaxation in VASP, with steps from PET-MAD, 2 runs (12 atoms): 274 to 1,361 s each on 16 vCPUs (AMD EPYC).", "a search of the faces with the learned potential PET-MAD, 4 runs (72 to 75 atoms): 209 to 513 s each on 16 vCPUs (AMD EPYC, Intel Xeon).", "a film's r²SCAN+rVV10 relaxation in VASP, with steps from PET-MAD, 11 runs (75 atoms): 1,029 to 1,912 s each on 16 vCPUs (AMD EPYC, Intel Xeon).", "a search of the dopants' sites with the learned potential PET-MAD, 10 runs (75 atoms): 146 to 386 s each on 32 vCPUs (AMD EPYC, Intel Xeon).", "a search of the dopants' sites with the learned potential PET-MAD, 3 runs (75 atoms): 21 to 114 s each on 8 vCPUs (Intel Xeon).", "a film's single points in VASP, in r²SCAN+rVV10, r²SCAN, PBEsol and the LDA, with Bader's charges by critic2, 4 runs (75 atoms): 1,752 to 2,593 s each on 16 vCPUs (AMD EPYC, Intel Xeon).", "a film's one-shot HSE06 single point in VASP, after one in r²SCAN+rVV10, 4 runs (75 atoms): 1,420 to 1,935 s each on 32 vCPUs (AMD EPYC, Intel Xeon).", "a crystal's single points in VASP, in r²SCAN+rVV10, r²SCAN, PBEsol and the LDA, with Bader's charges by critic2, 2 runs (12 atoms): 203 to 209 s each on 8 vCPUs (AMD EPYC, Intel Xeon).", "a crystal's one-shot HSE06 single point in VASP, after one in r²SCAN+rVV10, 3 runs (12 atoms): 104 to 297 s each on 8 vCPUs (AMD EPYC).", "a crystal's r²SCAN+rVV10 relaxation in VASP, with steps from PET-MAD (12 atoms): 447 s on 8 vCPUs (AMD EPYC).", "a crystal's single points in VASP, in r²SCAN+rVV10, r²SCAN, PBEsol and the LDA, with Bader's charges by critic2 (12 atoms): 179 s on 16 vCPUs (AMD EPYC)."]}